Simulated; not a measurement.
{"formula": "NH6AsO4", "space_group": "I-42d", "property": "Bader charges", "method": {"name": "r²SCAN, with Bader's analysis of the density", "program": "our DFT code", "known_error": "In our tests on over 100 crystals, our DFT code's and VASP's mean charges of an element differed by 0.01 e in the median, and by about 0.3 e at most, in perchlorates, where our DFT code's match a calculation with all the electrons."}, "notes": ["Sites are numbered by element in the order of the structure's list, and are given only where an element's atoms differ by 0.05 e or more.", "A Bader charge is not an oxidation state: in a salt it's usually smaller, and in an alloy it also counts how the atoms share the space.", "Our own script averages the atoms' charges, and gives any maximum of the density on a bond between two like atoms of a non-metal or metalloid to those atoms.", "The remaining notes are on the crystal's structure and ground state.", "The gap in r²SCAN is typically 20 to 30% too narrow, by our tests."], "values": {"mean_charges_e": {"N": -1.14, "H": 0.55, "As": 2.82, "O": -1.25}, "charges_of_unlike_sites_e": {"H1": 0.66, "H2": 0.5}, "mean_basin_volumes_Å3": {"N": 14.5, "H": 2.3, "As": 8.2, "O": 17.8}}, "structure": {"cell": {"a": 7.913, "c": 7.03}, "sites": [["N", "4a", 0, 0, 0], ["H", "8d", 0.3586, 0.25, 0.125], ["H", "16e", 0.061, 0.5835, 0.1626], ["As", "4b", 0, 0, 0.5], ["O", "16e", 0.0983, 0.6457, 0.888]], "relaxed_in": "r²SCAN", "starting_structure": "a calculated one from the Materials Project"}, "ground_state": {"method": "r²SCAN", "program": "our DFT code", "energy_above_hull_meV_per_atom": 52, "magnetic_order": "none"}, "notes_on_the_results": {"notes": ["The basins leave out 2% of the cell, where the density is under 0.001 electrons per bohr³.", "The remaining notes are on the crystal's structure and ground state.", "Another structure of this formula, one from the Materials Project in space group I-42d too but with its atoms arranged differently, lies 18 meV per atom below the crystal."]}, "run_times": {"this_property": ["Our DFT code, r²SCAN single point with Bader charges (24 atoms, 192 k-points): 19 s on 4 vCPUs (AMD EPYC)."]}}